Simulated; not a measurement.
{"formula": "CaZr4N5", "space_group": "Immm", "property": "plasma frequency and Fermi velocity", "method": {"name": "r²SCAN", "program": "The DFT code and BoltzTraP2 26.3.1", "known_error": "In our tests on 28 metals, its plasma frequencies missed the measured ones by 13% in the median and were mostly too high, most of all in the magnets Fe and FeSn, at 1.7 and 2.6 times the measured."}, "notes": ["BoltzTraP2 interpolated the bands from 1855 irreducible k-points. The sums over the Fermi surface are at 300 K, without spin–orbit coupling. The plasma frequency is Drude's, unscreened. All electrons are taken to have one mean free path λ, which isn't calculated. Correlations that make electrons heavier are left out."], "values": {"plasma_frequency_eV": 5.75, "rms_fermi_velocity_1e5_m_per_s": 7.8, "resistivity_times_mean_free_path_1e-16_ohm_m2": 12.1, "lowest_plasma_frequency_eV": 4.46, "highest_plasma_frequency_eV": 6.62, "resistivity_times_mean_free_path_along_best_axis_1e-16_ohm_m2": 9.8, "resistivity_times_mean_free_path_along_worst_axis_1e-16_ohm_m2": 18.7}, "structure": {"cell": {"a": 3.261, "b": 4.625, "c": 16.429}, "sites": [["Ca", "2a", 0, 0, 0], ["Zr", "4i", 0, 0, 0.2015], ["Zr", "4i", 0, 0, 0.4004], ["N", "2d", 0.5, 0, 0.5], ["N", "4j", 0.5, 0, 0.1081], ["N", "4j", 0.5, 0, 0.3009]], "relaxed_in": "r²SCAN", "starting_structure": "a calculated one from the Alexandria database"}, "ground_state": {"method": "r²SCAN", "program": "dft", "energy_above_hull_meV_per_atom": 29, "magnetic_order": "none"}, "notes_on_the_results": {"notes": ["The plasma frequency is 6.62 eV along b, 5.96 along a and 4.46 along c, with a root mean square of 5.75. On their own k-mesh, these sums have 0.26 states per eV and atom at the Fermi level.", "The resistivity times λ is 9.80 × 10⁻¹⁶ Ω m² along b, 10.7 along a and 18.7 along c, with a harmonic mean of 12.1."]}, "run_times": {"this_property": ["r²SCAN single point with band energies (10 atoms, 400 k-points, bands at 103 k-points): 20 s on 4 vCPUs (AMD EPYC).", "r²SCAN single point with band energies, 6 runs (10 atoms, 400 k-points): from 10 s (bands at 320 k-points) to 25 s (bands at 1,855 k-points) on 16 vCPUs (AMD EPYC), summing to 84 s.", "BoltzTraP2, band interpolation and Boltzmann transport, 4 runs (10 atoms): from 11 s (4 bands, 103 irreducible k-points) to 21 s (5 bands, 1,855 irreducible k-points) on 4 vCPUs (Intel Xeon), summing to 55 s.", "Together these used 27 vCPU-minutes."]}}